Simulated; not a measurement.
{"formula": "Mn3Co", "space_group": "Immm", "property": "orbital make-up of the electronic states", "method": {"name": "r²SCAN, with Löwdin's projections of the states", "program": "our DFT code", "known_error": "In our tests on 61 crystals, our DFT code and VASP agreed within 0.05 eV on a centre and 1 point on a share nine times in ten, but another choice of orbitals often changes a share by 10 to 60% of itself, and typically moves a centre by 0.1 eV, or by 0.3 for an early metal's d and 0.7 for a metal's p."}, "notes": ["Our DFT code projects the states on free atoms' orbitals, made orthogonal by Löwdin's method, and our own script averages over energy, so counts and shares are approximate.", "A shell's centre is the mean energy of the middle 80% of its filled states, over all its element's atoms, and its marks are the means around their 10% and 90% points. Its count includes its share of the bonds, so a formally empty shell has one too.", "Energies are from the Fermi level, and states are counted down to −12 eV. A shell may have gaps between its marks, so its centre is a mean and needn't be a level. Weight in a distant band can pull a mark far out, and the centre too.", "Densities of states are of both spins, and are converged to about 5%, except beside narrow peaks and in dips. Those at the Fermi level are averaged over about 0.1 eV, so beside a steep edge they take in its tail.", "The rest of the states lies in shells that aren't named, such as most elements' outer s, or in no orbital, as between the atoms. Most metals' empty p shells aren't projected on, so their neighbours' counts and shares take in part of that weight.", "The remaining notes are on the crystal's structure and ground state.", "r²SCAN puts the magnetic metals Cr, Fe and Co too low in energy beside many of their compounds, so one that has been made can seem unstable, most of all where that element is among its competing phases.", "r²SCAN can give a metal moments that are too large, or that the real one lacks, and can choose the wrong order.", "r²SCAN's large moments on Mn made several metals' volumes over 5% too large in our tests."], "structure": {"cell": {"a": 3.101, "b": 4.113, "c": 8.11}, "sites": [["Mn", "2a", 0, 0, 0], ["Mn", "4j", 0.5, 0, 0.2534], ["Co", "2c", 0.5, 0.5, 0]], "relaxed_in": "r²SCAN", "starting_structure": "a calculated one from the Alexandria database"}, "values": {"filled_shells": {"Mn 3d": {"electrons_per_atom": 5.6, "centre_eV": -3.3, "lower_mark_eV": -4.8, "upper_mark_eV": -1.4}, "Co 3d": {"electrons_per_atom": 7.8, "centre_eV": -2.33, "lower_mark_eV": -4.4, "upper_mark_eV": -1.2}}, "states_at_the_fermi_level_per_eV_per_atom": 0.49, "mean_states_per_eV_per_atom_in_ranges_from_the_fermi_level": {"−1.5 to 0 eV": 0.69, "−0.3 to 0 eV": 0.42, "0 to 0.3 eV": 0.57, "0 to 1.5 eV": 1.04}, "shares_at_the_fermi_level_percent": {"Mn 3d": 57, "Co 3d": 10, "the rest": 33}, "states_at_the_fermi_level_per_eV_per_atom_of_its_element": {"Mn 3d": 0.37, "Co 3d": 0.19}}, "ground_state": {"method": "r²SCAN", "program": "our DFT code", "energy_above_hull_meV_per_atom": 46, "magnetic_order": "antiferromagnetic"}, "notes_on_the_results": {"notes": ["Within 1.5 eV of the Fermi level the density of states, per eV and atom and averaged over about 0.1 eV, is highest (1.83) at the lower end of that range. Within 1.5 eV of the Fermi level it is lowest (0.34) at −0.30 eV.", "The remaining notes are on the crystal's structure and ground state.", "The crystal's relaxation began in space group Pmmn with 8 atoms in the primitive cell, and ended within 0.03 Å of the higher symmetry of space group Immm."]}, "run_times": {"this_property": ["Our DFT code, r²SCAN single point with density of states (16 atoms, 245 k-points, 1,352-point k-mesh for the density of states, spin-polarised): 1.7 min on 16 vCPUs (AMD EPYC)."]}}